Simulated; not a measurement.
{"conductor": "Rh (fcc)", "boundary": "Σ9 (221)[1-10] symmetric tilt boundary", "disorientation_deg": 38.9, "guest": "Mg", "series": ["The resistance that guests add to the Σ9 (221)[1-10] symmetric tilt boundary of Rh (fcc)", "The resistance that Mg adds to conductors' grain boundaries"], "method": "Landauer transmission at zero bias between two semi-infinite perfect crystals, from plane-wave PAW DFT in our DFT code, in r²SCAN, PBEsol and LAK (the meta-GGA of Lebeda, Aschebrock and Kümmel), all on one structure. The junction's potential comes from a slab of 78 atoms, with about 15 Å or more of each crystal, k-points that span 38 Å or more, a Gaussian smearing of 0.1 eV and no search for lower electronic states. Each crystal's potential comes from a bulk run of its own. The plane waves fade out smoothly around 450 eV in r²SCAN, 360 eV in PBEsol and 570 eV in LAK. The conductance per area, G, is averaged over the electrons' energies at 300 K, with the atoms at rest, and is summed over 661 inequivalent k-points in r²SCAN, which the program refined. With G₁ and G₂ the perfect crystals' ballistic conductances, the specific resistance is 1/G − (1/G₁ + 1/G₂)/2, a formula that takes the arriving electrons' directions to be randomised. 1 fΩ m² is 10⁻¹⁵ Ω m². Those sizes and methods are of the cell with 4.62 guests per nm². The clean boundary has the same cutoffs, in its own repeat.", "structure_found_by": "The clean boundary is flat, ordered and at 0 K. 1,850 trials on interatomic potentials, ranked by the learned potential PET-MAD, proposed its forms. r²SCAN relaxed the best in a periodic bicrystal, whose boundaries are about 12 Å apart, and this is the lowest that ended soundly, or the simplest that ties with it. It was then set between two perfect crystals at r²SCAN's lattice, which were held at the offset of that bicrystal's grains, and r²SCAN relaxed the 19 Å between them again, in a slab with about 7 Å or more of each. At 1.15 guests per nm², a learned potential proposed the guest's sites, r²SCAN relaxed 6 of them, and the lowest sound one was taken. Each denser cell starts from that site in a smaller repeat, with no new search, so it needn't be the lowest form at its coverage, and whether it would form wasn't calculated. Every cell was relaxed as a bicrystal with guests at one of its two boundaries, whose grains could part and slide, and then between perfect crystals as the clean one was. The guests are an ordered array, and not a random one. The dilute guest had no moment over 0.1 μB, so no cell has spin.", "tests": "On 15 ordered grain boundaries in 11 conductors, 25 Å of each crystal in the slab changed the resistance by at most 0.5%. Relaxing a region about 10 Å thicker around each of those boundaries changed its resistance by at most 2%. As a second code, SIESTA with TBtrans repeated 200 of our smaller ordered boundaries in PBEsol, on the same structures and by the same formula. Of those, 95 had a guest, and 183 were drawn at random. It gave no result on 2 more. Our DFT code's whole resistance differed from SIESTA's by a median 1.3%, and by at most 20%. In seven null tests, in which the guest was the host's own atom in a shaken supercell, the resistance came within 1.5% of the clean boundary's, and our margin for a real change is twice that. Without the refined run, what the guests add in the main method moved by a median 0.2% of the clean boundary's resistance, and by at most 3%, in 51 cells of 19 cases. A null test at copper's coherent twin was then 3.6% off, so without that run the margin is 7% at a boundary that reflects under a tenth.", "lab_check": "We found no usable measurement of what a known amount of an impurity adds to a boundary's resistance. On elemental metals' clean boundaries this method missed its lab check, as in earlier studies, since real polycrystals resisted up to several times as much.", "the_dilute_site": {"about": "In r²SCAN, PBEsol and RPBE, on r²SCAN's structures, scaled to each method's lattice, at a fixed length and at 0 K. A negative energy favours the boundary over the guest's lowest site in the bulk. In 20 tests, twice the area moved such an energy by about 0.04 eV on average (3 to 6% of the mean size), and by 0.2 eV at most. The lab check above isn't of these energies.", "sort": "in place of Rh", "distance_from_the_boundary's_plane_A": 3.53, "segregation_energy_eV": {"r²SCAN": -0.18, "PBEsol": -0.17, "RPBE": -0.16}}, "by_coverage": [{"guests_per_nm2": 1.15, "guests'_spacing_along_their_rows_and_between_those_A": [9.7, 9.0], "doubts": ["Some of these results are doubtful; see the notes after them."], "results": {"r²SCAN": {"specific_resistance_fOhm_m2": 0.464, "conductance_per_fOhm_m2": 1.103, "perfect_crystal's_ballistic_conductance_per_fOhm_m2": 2.26, "percent_of_channels_reflected": 51.1, "program's_estimate_of_the_k_sum's_error_in_the_conductance_percent": 0.8}, "PBEsol": {"specific_resistance_fOhm_m2": 0.467, "conductance_per_fOhm_m2": 1.096, "perfect_crystal's_ballistic_conductance_per_fOhm_m2": 2.24, "percent_of_channels_reflected": 51.2, "program's_estimate_of_the_k_sum's_error_in_the_conductance_percent": 0.8}, "LAK": {"specific_resistance_fOhm_m2": 0.457, "conductance_per_fOhm_m2": 1.115, "perfect_crystal's_ballistic_conductance_per_fOhm_m2": 2.27, "percent_of_channels_reflected": 50.9, "program's_estimate_of_the_k_sum's_error_in_the_conductance_percent": 0.9}}, "clean_boundary's_specific_resistance_fOhm_m2": {"r²SCAN": 0.404, "PBEsol": 0.407, "LAK": 0.397}, "added_resistance_fOhm_m2": {"r²SCAN": 0.06, "PBEsol": 0.06, "LAK": 0.06}, "added_as_percent_of_the_clean": {"r²SCAN": 15, "PBEsol": 15, "LAK": 15}, "agreement": "All 3 methods with a value have it raise the resistance, by 15%.", "in_r²SCAN": {"guest's_neighbours_within_1.25_times_its_shortest_bonds_A": {"Rh": [2.69, 2.69, 2.69, 2.7, 2.7, 2.72, 2.72, 2.72, 2.72, 2.77, 2.77, 2.77]}, "widening_over_the_clean_boundary_A": 0.01, "grains'_slide_from_the_start_A": 0.03, "largest_change_in_a_distance_under_3.5_A_from_the_start_A": 0.02, "guest's_Bader_charge_e": 1.62}, "notes_on_the_results": {"doubts": ["In r²SCAN and PBEsol and LAK this cell or the clean one lacks the second, refined self-consistent run, so their difference is less sure."]}}, {"guests_per_nm2": 2.31, "guests'_spacing_along_their_rows_and_between_those_A": [5.4, 8.1], "doubts": ["Some of these results are doubtful; see the notes after them."], "results": {"r²SCAN": {"specific_resistance_fOhm_m2": 0.516, "conductance_per_fOhm_m2": 1.043, "perfect_crystal's_ballistic_conductance_per_fOhm_m2": 2.26, "percent_of_channels_reflected": 53.8, "program's_estimate_of_the_k_sum's_error_in_the_conductance_percent": 0.8}, "PBEsol": {"specific_resistance_fOhm_m2": 0.518, "conductance_per_fOhm_m2": 1.037, "perfect_crystal's_ballistic_conductance_per_fOhm_m2": 2.24, "percent_of_channels_reflected": 53.8, "program's_estimate_of_the_k_sum's_error_in_the_conductance_percent": 0.7}, "LAK": {"specific_resistance_fOhm_m2": 0.507, "conductance_per_fOhm_m2": 1.057, "perfect_crystal's_ballistic_conductance_per_fOhm_m2": 2.27, "percent_of_channels_reflected": 53.5, "program's_estimate_of_the_k_sum's_error_in_the_conductance_percent": 0.7}}, "clean_boundary's_specific_resistance_fOhm_m2": {"r²SCAN": 0.404, "PBEsol": 0.407, "LAK": 0.397}, "added_resistance_fOhm_m2": {"r²SCAN": 0.112, "PBEsol": 0.111, "LAK": 0.11}, "added_as_percent_of_the_clean": {"r²SCAN": 28, "PBEsol": 27, "LAK": 28}, "agreement": "All 3 methods with a value have it raise the resistance, by 27% to 28%.", "in_r²SCAN": {"guest's_neighbours_within_1.25_times_its_shortest_bonds_A": {"Rh": [2.69, 2.69, 2.69, 2.7, 2.7, 2.71, 2.71, 2.72, 2.72, 2.77, 2.77, 2.77]}, "widening_over_the_clean_boundary_A": 0.02, "grains'_slide_from_the_start_A": 0.08, "largest_change_in_a_distance_under_3.5_A_from_the_start_A": 0.08, "guest's_Bader_charge_e": 1.62}, "notes_on_the_results": {"doubts": ["In r²SCAN and PBEsol and LAK this cell or the clean one lacks the second, refined self-consistent run, so their difference is less sure.", "In the transmission's longer slab r²SCAN leaves a force of 0.10 eV/Å on a relaxed atom."]}}, {"guests_per_nm2": 4.62, "guests'_spacing_along_their_rows_and_between_those_A": [2.7, 8.1], "doubts": ["Some of these results are doubtful; see the notes after them."], "results": {"r²SCAN": {"specific_resistance_fOhm_m2": 0.673, "conductance_per_fOhm_m2": 0.8961, "perfect_crystal's_ballistic_conductance_per_fOhm_m2": 2.26, "percent_of_channels_reflected": 60.3, "program's_estimate_of_the_k_sum's_error_in_the_conductance_percent": 0.8}, "PBEsol": {"specific_resistance_fOhm_m2": 0.675, "conductance_per_fOhm_m2": 0.8922, "perfect_crystal's_ballistic_conductance_per_fOhm_m2": 2.24, "percent_of_channels_reflected": 60.2, "program's_estimate_of_the_k_sum's_error_in_the_conductance_percent": 0.8}, "LAK": {"specific_resistance_fOhm_m2": 0.659, "conductance_per_fOhm_m2": 0.9107, "perfect_crystal's_ballistic_conductance_per_fOhm_m2": 2.28, "percent_of_channels_reflected": 60.0, "program's_estimate_of_the_k_sum's_error_in_the_conductance_percent": 0.8}}, "clean_boundary's_specific_resistance_fOhm_m2": {"r²SCAN": 0.404, "PBEsol": 0.407, "LAK": 0.397}, "added_resistance_fOhm_m2": {"r²SCAN": 0.269, "PBEsol": 0.268, "LAK": 0.262}, "added_as_percent_of_the_clean": {"r²SCAN": 67, "PBEsol": 66, "LAK": 66}, "agreement": "All 3 methods with a value have it raise the resistance, by 66% to 67%.", "in_r²SCAN": {"guest's_neighbours_within_1.25_times_its_shortest_bonds_A": {"Rh": [2.68, 2.7, 2.7, 2.72, 2.72, 2.74, 2.74, 2.76, 2.79, 2.79], "Mg": [2.69, 2.69]}, "widening_over_the_clean_boundary_A": 0.04, "grains'_slide_from_the_start_A": 0.12, "largest_change_in_a_distance_under_3.5_A_from_the_start_A": 0.1, "guest's_Bader_charge_e": 1.59}, "notes_on_the_results": {"doubts": ["In r²SCAN and PBEsol and LAK this cell or the clean one lacks the second, refined self-consistent run, so their difference is less sure."]}}], "the_boundary": {"about": "In r²SCAN, for the clean boundary in the periodic bicrystal. A bond joins atoms within 3.24 Å. An atom is disturbed if its neighbours lie, as a root mean square, over a tenth of the shortest bond from their places in either grain.", "lattice_constants_A": [3.801, 3.801, 3.801], "energy_J_m2": 1.179, "excess_volume_A3_per_A2": 0.27, "repeat's_area_A2": 21.7, "the_boundary's_plane_is": "a glide plane", "disturbed_atoms_per_nm2": 36.9, "net_bonds_missing_per_nm2": 27.7, "shortest_distances_A": {"bicrystal": {"Rh–Rh": 2.49}, "bulk": {"Rh–Rh": 2.69}}}, "structure_at_4.62_guests_per_nm2": {"guest's_place_among_the_atoms_between_counted_from_0": 9, "repeat_in_the_plane_A": [[2.6874, 0.0, 0.0], [0.0, 8.0623, 0.0]], "lower_crystal": {"fills_the_heights_below_A": 2.666, "vectors_A": [[-2.6874, 0.0, 0.0], [0.0, -8.0623, 0.0], [1.3437, 2.2395, 0.6334]], "atoms_A": [["Rh", 2.015, 6.059, 6.15]]}, "atoms_between_A": [["Rh", 0.671, 2.914, 2.981], ["Rh", 2.015, 5.167, 3.616], ["Rh", 0.671, 7.41, 4.256], ["Rh", 2.015, 1.594, 4.873], ["Rh", 0.671, 3.833, 5.516], ["Rh", 2.015, 6.074, 6.158], ["Rh", 0.671, 0.258, 6.786], ["Rh", 2.015, 2.452, 7.409], ["Rh", 0.671, 4.696, 8.053], ["Mg", 2.015, 6.921, 8.787], ["Rh", 0.671, 1.168, 9.306], ["Rh", 2.015, 3.431, 9.952], ["Rh", 0.671, 5.516, 10.721], ["Rh", 2.015, 7.975, 11.247], ["Rh", 0.671, 2.062, 11.783], ["Rh", 2.015, 6.144, 12.89], ["Rh", 0.671, 3.971, 13.425], ["Rh", 2.015, 1.644, 14.026], ["Rh", 0.671, 7.525, 14.708], ["Rh", 2.015, 5.263, 15.338], ["Rh", 0.671, 3.025, 15.955], ["Rh", 2.015, 0.803, 16.586], ["Rh", 0.671, 6.621, 17.23], ["Rh", 2.015, 4.366, 17.855], ["Rh", 0.671, 2.14, 18.491], ["Rh", 2.015, 7.965, 19.129], ["Rh", 0.671, 5.721, 19.744], ["Rh", 2.015, 3.484, 20.393], ["Rh", 0.671, 1.244, 21.02], ["Rh", 2.015, 7.062, 21.658]], "upper_crystal": {"fills_the_heights_above_A": 21.973, "vectors_A": [[2.6874, 0.0, 0.0], [0.0, 8.0623, 0.0], [-1.3437, -2.2395, 0.6334]], "atoms_A": [["Rh", 0.671, 2.141, 18.489]]}}, "run_times": ["r²SCAN relaxation between two leads, in our DFT code (52 atoms): 14 s on one H200.", "r²SCAN relaxation of a bicrystal and its third vector, in our DFT code, 4 runs (76 to 152 atoms): 35 to 135 s each on 32 vCPUs (AMD EPYC, Intel Xeon).", "r²SCAN relaxation between two leads, in our DFT code, 3 runs (52 to 208 atoms): 150 to 289 s each on 32 vCPUs (AMD EPYC).", "r²SCAN transmission in our DFT code, 2 runs (78 to 312 atoms): 41 to 361 s each on one H100.", "PBEsol transmission in our DFT code (312 atoms): 364 s on one H100.", "LAK transmission in our DFT code (312 atoms): 402 s on one H100.", "PBEsol transmission in our DFT code, 3 runs (78 to 156 atoms): 574 to 1,504 s each on 32 vCPUs (AMD EPYC, Intel Xeon).", "LAK transmission in our DFT code, 3 runs (78 to 156 atoms): 487 to 1,685 s each on 32 vCPUs (AMD EPYC, Intel Xeon).", "r²SCAN transmission in our DFT code, 2 runs (78 to 156 atoms): 483 to 2,931 s each on 32 vCPUs (AMD EPYC, Intel Xeon).", "r²SCAN relaxation of a bicrystal and its third vector, in our DFT code, 2 runs (38 atoms): 23 to 117 s each on 16 vCPUs (AMD EPYC, Intel Xeon 6975P-C)."]}